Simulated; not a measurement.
{"material": "monolayer SnS on W(110)", "family": "contacts to monolayer semiconductors", "design": {"channel": "SnS", "contact": "W", "face": null}, "system": "monolayer SnS on W(110)", "channel": "SnS", "contact": "W", "contact_structure": "bcc", "contact_face": "(110)", "method": "One unstrained sheet on a slab of the contact, relaxed in r²SCAN+rVV10 by our DFT code, with 0.1 eV of Gaussian smearing, from a structure that the learned potential PET-MAD had chosen and relaxed. The Fermi level and the electrostatic potential are from r²SCAN+rVV10 single points in our DFT code. The work of separation is from r²SCAN+rVV10 single points on the whole and its two parts, in our DFT code. The free sheet's HSE06 band edges, from our DFT code, with corrections for spin–orbit coupling and the k-mesh from r²SCAN+rVV10 in VASP 6.6.1 (our patched build), are placed by the electrostatic potential at the sheet's innermost atoms. The values are the cells' weighted mean.", "check_against_measurements": {"summary": "Against published spectra of 18 monolayers on clean conductors (such as those of Bruix et al.), hole barriers were 0.20 eV off (root mean square, and 0.64 at worst), and the change from one channel to another 0.13 eV off, while three monolayer transistors' electron barriers (Xing et al. and Liu et al.) were 0.16 to 0.63 eV under the calculated ones. The change from one contact to another is much less sure: in those spectra it was 0.23 eV off, no better than predicting no change (0.20), and in devices, mostly of thicker flakes that were calculated as one sheet, it was 0.34 eV off against 0.42, a gain that rests on one laboratory's series, with only 5 of 14 large calculated changes measured at half their size or more. One more measured contact gave no result, as its relaxation didn't settle. A later comparison, with one spectrum each of MoSSe, WSSe, PtTe₂, phosphorene, arsenene and PbI₂ (such as that of Sakano et al.), was worse: their hole barriers were 0.38 eV off (0.73 for phosphorene), and a change of channel 0.41 eV, against 0.73 for predicting none. Beyond those, only the dichalcogenides of Mo and W, PtSe₂, InSe and GaSe were compared. The other properties, the metallic compounds and most of the other contacts weren't.", "properties": {"electron barrier": {"bar": "missed, with an error of 0.23 eV in a change of contact in spectra, against 0.20 for predicting no change, though it met the bar in devices and, over all the spectra, for a change of channel", "least_change_taken_as_resolved": "0.45 eV"}, "hole barrier": {"bar": "missed, with an error of 0.23 eV in a change of contact in spectra, against 0.20 for predicting no change, though it met the bar in devices and, over all the spectra, for a change of channel", "least_change_taken_as_resolved": "0.45 eV"}}, "failed": {"a barrier's change between two contacts, against spectra": "an error in a change of 0.23 eV, against a bar of 0.40 and 0.20 for predicting no change, though it beat that against devices"}}, "limits": "This is an ideal, clean and static contact to an undoped sheet, unlike a metal that is evaporated straight onto one. The free sheet's edges are moved rigidly, which leaves out the contact's screening of the gap and the mixing of their states. Barriers read from transistors can be far lower. Only pure Fe, Co and Ni have spin, and no charge density wave is looked for, though a contact's free top layer can relax into one. The sheet can shift one thin slab's work function by up to about 0.3 eV.", "caution": "Some of these results are doubtful; see the notes after them.", "definitions": "The electron barrier is the sheet's conduction edge less the Fermi level, and the hole barrier the Fermi level less its valence edge. The spacing is between the two facing planes of atoms. Each element of the sheet's lower face counts as a plane of its own, and the spacing is to the mean height of whichever lies lower. The work of separation parts the two without letting either relax.", "free_sheet": {"structure": "puckered", "lattice_A": [3.959, 4.351], "ionisation_energy_eV": 5.134, "electron_affinity_eV": 2.996}, "values": {"electron_barrier_eV": 0.752, "hole_barrier_eV": 1.385, "work_function_of_slab_underside_eV": 5.094, "vacuum_level_change_on_adding_sheet_eV": -0.693, "rigid_work_of_separation_J_per_m2": 3.881, "spacing_between_outer_planes_A": 1.892}, "cells": [{"contact_thickness": "4 planes", "contact_strains": [0.002, -0.0269], "area_A2": 68.9, "weight": 0.5, "values": {"electron_barrier_eV": 0.661, "hole_barrier_eV": 1.477, "work_function_of_slab_underside_eV": 5.105, "vacuum_level_change_on_adding_sheet_eV": -0.747, "rigid_work_of_separation_J_per_m2": 3.878, "spacing_between_outer_planes_A": 1.854}, "largest_force_eV_per_A": 0.094, "structure_from_learned_potential": {"cell_A": [[0.0, 4.351, 0.0], [-15.837, 0.0, 0.0], [0.0, 0.0, 27.12]], "symbols": ["Sn", "Sn", "S", "S", "Sn", "Sn", "S", "S", "Sn", "Sn", "S", "S", "Sn", "Sn", "S", "S", "W", "W", "W", "W", "W", "W", "W", "W", "W", "W", "W", "W", "W", "W", "W", "W", "W", "W", "W", "W", "W", "W", "W", "W", "W", "W", "W", "W", "W", "W", "W", "W", "W", "W", "W", "W", "W", "W", "W", "W"], "positions_A": [[-18.693, 2.81, 16.246], [-16.741, 5.855, 19.089], [-18.75, 4.287, 18.924], [-16.007, 5.75, 15.593], [-14.269, 3.701, 16.272], [-13.392, 5.496, 18.766], [-15.096, 4.218, 20.12], [-12.522, 5.772, 15.559], [-10.074, 2.929, 16.319], [-9.104, 5.837, 19.051], [-11.149, 4.137, 18.619], [-8.14, 5.136, 15.596], [-6.43, 2.903, 16.367], [-4.893, 5.987, 18.914], [-7.0, 4.314, 18.792], [-4.697, 5.026, 15.525], [-0.007, -0.0, 13.629], [-1.567, 2.209, 13.692], [-3.184, -0.048, 13.728], [-4.75, 2.172, 13.639], [-6.362, -0.073, 13.789], [-7.941, 2.182, 13.644], [-9.516, -0.037, 13.723], [-11.111, 2.213, 13.7], [-12.668, 0.006, 13.628], [-14.255, 2.258, 13.84], [-14.254, 0.0, 11.443], [0.0, 2.175, 11.443], [-1.584, 0.0, 11.443], [-3.168, 2.175, 11.443], [-4.751, 0.0, 11.443], [-6.335, 2.175, 11.443], [-7.919, 0.0, 11.443], [-9.502, 2.175, 11.443], [-11.086, 0.0, 11.443], [-12.67, 2.175, 11.443], [-12.67, 4.351, 9.184], [-14.254, 2.175, 9.184], [0.0, 4.351, 9.184], [-1.584, 2.175, 9.184], [-3.168, 4.351, 9.184], [-4.751, 2.175, 9.184], [-6.335, 0.0, 9.184], [-7.919, 2.175, 9.184], [-9.502, 0.0, 9.184], [-11.086, 2.175, 9.184], [-11.086, 4.351, 7.0], [-12.67, 2.175, 7.0], [-14.254, 4.351, 7.0], [0.0, 2.175, 7.0], [-1.584, 4.351, 7.0], [-3.168, 2.175, 7.0], [-4.751, 4.351, 7.0], [-6.335, 2.175, 7.0], [-7.919, 0.0, 7.0], [-9.502, 2.175, 7.0]]}, "structure_after_dft": {"cell_A": [[0.0, 4.351, 0.0], [-15.837, 0.0, 0.0], [0.0, 0.0, 27.12]], "symbols": ["Sn", "Sn", "S", "S", "Sn", "Sn", "S", "S", "Sn", "Sn", "S", "S", "Sn", "Sn", "S", "S", "W", "W", "W", "W", "W", "W", "W", "W", "W", "W", "W", "W", "W", "W", "W", "W", "W", "W", "W", "W", "W", "W", "W", "W", "W", "W", "W", "W", "W", "W", "W", "W", "W", "W", "W", "W", "W", "W", "W", "W"], "positions_A": [[-18.563, 2.601, 16.205], [-18.206, 5.701, 19.062], [-20.329, 3.993, 18.567], [-15.987, 5.757, 15.578], [-14.243, 3.633, 16.189], [-14.26, 5.268, 18.642], [-16.409, 3.881, 19.041], [-12.513, 5.76, 15.582], [-9.932, 2.619, 16.209], [-10.296, 5.736, 19.056], [-12.101, 3.886, 19.003], [-7.974, 5.154, 15.556], [-6.321, 2.871, 16.86], [-6.324, 5.53, 19.479], [-8.171, 3.989, 18.548], [-4.682, 5.142, 15.562], [0.001, 0.002, 13.635], [-1.558, 2.172, 13.7], [-3.155, -0.013, 13.78], [-4.751, 2.187, 13.638], [-6.333, -0.022, 13.85], [-7.914, 2.192, 13.635], [-9.511, -0.008, 13.782], [-11.108, 2.176, 13.702], [-12.667, 0.003, 13.636], [-14.252, 2.186, 13.795], [-14.254, 0.0, 11.475], [0.0, 2.175, 11.475], [-1.584, 0.0, 11.475], [-3.168, 2.175, 11.475], [-4.751, 0.0, 11.475], [-6.335, 2.175, 11.475], [-7.919, 0.0, 11.475], [-9.502, 2.175, 11.475], [-11.086, 0.0, 11.475], [-12.67, 2.175, 11.475], [-12.67, 4.351, 9.214], [-14.254, 2.175, 9.214], [0.0, 4.351, 9.214], [-1.584, 2.175, 9.214], [-3.168, 4.351, 9.214], [-4.751, 2.175, 9.214], [-6.335, 0.0, 9.214], [-7.919, 2.175, 9.214], [-9.502, 0.0, 9.214], [-11.086, 2.175, 9.214], [-11.086, 4.351, 7.017], [-12.67, 2.175, 7.017], [-14.254, 4.351, 7.017], [0.0, 2.175, 7.017], [-1.584, 4.351, 7.017], [-3.168, 2.175, 7.017], [-4.751, 4.351, 7.017], [-6.335, 2.175, 7.017], [-7.919, 0.0, 7.017], [-9.502, 2.175, 7.017]]}}, {"contact_thickness": "5 planes", "contact_strains": [0.002, -0.0269], "area_A2": 68.9, "weight": 0.5, "values": {"electron_barrier_eV": 0.844, "hole_barrier_eV": 1.294, "work_function_of_slab_underside_eV": 5.084, "vacuum_level_change_on_adding_sheet_eV": -0.639, "rigid_work_of_separation_J_per_m2": 3.885, "spacing_between_outer_planes_A": 1.93}, "largest_force_eV_per_A": 0.012, "structure_from_learned_potential": {"cell_A": [[0.0, 4.351, 0.0], [-15.837, 0.0, 0.0], [0.0, 0.0, 28.628]], "symbols": ["Sn", "Sn", "S", "S", "Sn", "Sn", "S", "S", "Sn", "Sn", "S", "S", "Sn", "Sn", "S", "S", "W", "W", "W", "W", "W", "W", "W", "W", "W", "W", "W", "W", "W", "W", "W", "W", "W", "W", "W", "W", "W", "W", "W", "W", "W", "W", "W", "W", "W", "W", "W", "W", "W", "W", "W", "W", "W", "W", "W", "W", "W", "W", "W", "W", "W", "W", "W", "W", "W", "W"], "positions_A": [[-15.732, 2.975, 18.414], [-13.012, 6.997, 21.49], [-15.092, 5.315, 21.545], [-13.648, 5.307, 18.065], [-12.101, 3.021, 18.501], [-9.168, 7.128, 21.628], [-11.029, 5.366, 21.599], [-9.645, 5.685, 17.859], [-7.997, 3.574, 18.659], [-5.24, 7.265, 21.541], [-7.098, 5.597, 21.366], [-6.253, 5.76, 17.838], [-4.328, 3.658, 18.732], [-0.993, 7.143, 21.205], [-3.342, 5.903, 20.215], [-1.578, 5.108, 17.785], [-0.071, -0.052, 15.936], [-1.612, 2.174, 15.881], [-3.199, -0.043, 16.044], [-4.782, 2.195, 15.988], [-6.346, -0.011, 15.899], [-7.943, 2.241, 16.093], [-9.504, -0.01, 15.888], [-11.056, 2.217, 15.944], [-12.702, -0.022, 15.951], [-14.26, 2.182, 15.982], [-14.254, 0.0, 13.709], [0.0, 2.175, 13.709], [-1.584, 0.0, 13.709], [-3.168, 2.175, 13.709], [-4.751, 0.0, 13.709], [-6.335, 2.175, 13.709], [-7.919, 0.0, 13.709], [-9.502, 2.175, 13.709], [-11.086, 0.0, 13.709], [-12.67, 2.175, 13.709], [-12.67, 4.351, 11.442], [-14.254, 2.175, 11.442], [0.0, 4.351, 11.442], [-1.584, 2.175, 11.442], [-3.168, 4.351, 11.442], [-4.751, 2.175, 11.442], [-6.335, 0.0, 11.442], [-7.919, 2.175, 11.442], [-9.502, 0.0, 11.442], [-11.086, 2.175, 11.442], [-11.086, 4.351, 9.182], [-12.67, 2.175, 9.182], [-14.254, 4.351, 9.182], [0.0, 2.175, 9.182], [-1.584, 4.351, 9.182], [-3.168, 2.175, 9.182], [-4.751, 4.351, 9.182], [-6.335, 2.175, 9.182], [-7.919, 0.0, 9.182], [-9.502, 2.175, 9.182], [-9.502, 0.0, 7.0], [-11.086, 2.175, 7.0], [-12.67, 0.0, 7.0], [-14.254, 2.175, 7.0], [0.0, 0.0, 7.0], [-1.584, 2.175, 7.0], [-3.168, 0.0, 7.0], [-4.751, 2.175, 7.0], [-6.335, 0.0, 7.0], [-7.919, 2.175, 7.0]]}, "structure_after_dft": {"cell_A": [[0.0, 4.351, 0.0], [-15.837, 0.0, 0.0], [0.0, 0.0, 28.628]], "symbols": ["Sn", "Sn", "S", "S", "Sn", "Sn", "S", "S", "Sn", "Sn", "S", "S", "Sn", "Sn", "S", "S", "W", "W", "W", "W", "W", "W", "W", "W", "W", "W", "W", "W", "W", "W", "W", "W", "W", "W", "W", "W", "W", "W", "W", "W", "W", "W", "W", "W", "W", "W", "W", "W", "W", "W", "W", "W", "W", "W", "W", "W", "W", "W", "W", "W", "W", "W", "W", "W", "W", "W"], "positions_A": [[-15.688, 3.029, 18.396], [-12.541, 7.218, 21.57], [-14.608, 5.621, 21.488], [-13.652, 5.339, 18.085], [-12.064, 3.052, 18.54], [-8.729, 7.252, 21.717], [-10.568, 5.572, 21.247], [-9.591, 5.76, 17.846], [-7.901, 3.647, 18.633], [-4.891, 7.536, 21.576], [-6.69, 5.751, 21.318], [-6.206, 5.82, 17.824], [-4.154, 3.659, 18.696], [-0.579, 7.429, 21.291], [-2.936, 6.207, 20.249], [-1.544, 5.102, 17.786], [-0.04, -0.025, 15.914], [-1.606, 2.171, 15.898], [-3.197, -0.018, 16.044], [-4.764, 2.189, 15.975], [-6.348, 0.01, 15.893], [-7.917, 2.212, 16.064], [-9.502, 0.011, 15.904], [-11.059, 2.199, 15.967], [-12.694, -0.003, 15.948], [-14.25, 2.16, 15.949], [-14.254, 0.0, 13.714], [0.0, 2.175, 13.714], [-1.584, 0.0, 13.714], [-3.168, 2.175, 13.714], [-4.751, 0.0, 13.714], [-6.335, 2.175, 13.714], [-7.919, 0.0, 13.714], [-9.502, 2.175, 13.714], [-11.086, 0.0, 13.714], [-12.67, 2.175, 13.714], [-12.67, 4.351, 11.461], [-14.254, 2.175, 11.461], [0.0, 4.351, 11.461], [-1.584, 2.175, 11.461], [-3.168, 4.351, 11.461], [-4.751, 2.175, 11.461], [-6.335, 0.0, 11.461], [-7.919, 2.175, 11.461], [-9.502, 0.0, 11.461], [-11.086, 2.175, 11.461], [-11.086, 4.351, 9.196], [-12.67, 2.175, 9.196], [-14.254, 4.351, 9.196], [0.0, 2.175, 9.196], [-1.584, 4.351, 9.196], [-3.168, 2.175, 9.196], [-4.751, 4.351, 9.196], [-6.335, 2.175, 9.196], [-7.919, 0.0, 9.196], [-9.502, 2.175, 9.196], [-9.502, 0.0, 6.995], [-11.086, 2.175, 6.995], [-12.67, 0.0, 6.995], [-14.254, 2.175, 6.995], [0.0, 0.0, 6.995], [-1.584, 2.175, 6.995], [-3.168, 0.0, 6.995], [-4.751, 2.175, 6.995], [-6.335, 0.0, 6.995], [-7.919, 2.175, 6.995]]}}], "notes_on_the_results": {"notes": ["in the first cell, the atoms of the sheet's second plane, which is its lowest when free, lie from 2.47 to 3.14 Å over the contact's top plane, and the barriers are means over places that differ by up to 0.22 eV", "a bond in the sheet has changed by over 10%, so the barriers only say where the free sheet's edges would lie"]}, "run_times": ["starting structure from the learned potential PET-MAD, 2 runs (56 to 66 atoms): 68 to 73 s each on 16 vCPUs (AMD EPYC).", "r²SCAN+rVV10 relaxation in our DFT code, 2 runs (56 to 66 atoms): 1,226 to 2,288 s each on 16 vCPUs (AMD EPYC, Intel Xeon).", "r²SCAN+rVV10 single point in our DFT code, 2 runs (56 to 66 atoms): 172 to 382 s each on 16 vCPUs (AMD EPYC).", "r²SCAN+rVV10 single points on the whole and its two parts in our DFT code, 2 runs (56 to 66 atoms): 217 to 256 s each on 16 vCPUs (AMD EPYC)."]}